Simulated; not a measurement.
{"formula": "RhO(SO4)", "space_group": "C2/c", "property": "lattice thermal conductivity", "of": {"temperature_K": 300}, "method": {"name": "harmonic phonons by finite displacements in r²SCAN", "program": "Our DFT code for the forces and phonopy 4.13 for the interpolation, with our own scripts for the force constants and sums", "known_error": "In our tests of r²SCAN, 11 of 136 crystals with a measured structure had an imaginary mode, and in 7 crystals whose lowest mode was at 20i to 73i cm⁻¹, VASP's lay within 9 cm⁻¹ of it."}, "notes": ["The electrons are smeared by 0.15 eV, which weakens any anomaly that comes from the Fermi surface.", "The k-points can move a metal's low modes far: in our tests a denser mesh raised one by half in one metal, and made a large imaginary one real in another.", "The spectrum is that of this magnetic state, and weak moments that the real metal lacks could hide an instability.", "Wavevectors q are in the reciprocal axes of the conventional cell.", "The remaining notes are on the crystal's structure and ground state.", "Without a U, r²SCAN can turn an insulating oxide or halide with moments into a metal.", "r²SCAN can give a metal moments that are too large, or that the real one lacks, and can choose the wrong order."], "caution": "Some of these results are doubtful; see the notes after them.", "structure": {"cell": {"a": 7.209, "b": 7.146, "c": 7.088, "beta": 119.27}, "sites": [["Rh", "4a", 0, 0, 0], ["S", "4e", 0, 0.3877, 0.25], ["O", "4e", 0, 0.9096, 0.25], ["O", "8f", 0.0145, 0.2744, 0.4311], ["O", "8f", 0.181, 0.4798, 0.8318]], "relaxed_in": "r²SCAN", "starting_structure": "a calculated one from the Alexandria database"}, "values": {"conductivity_W_per_m_K": null}, "ground_state": {"method": "r²SCAN", "program": "our DFT code", "energy_above_hull_meV_per_atom": 78, "magnetic_order": "ferromagnetic", "kind_of_order_is_decided_in_this_method": false}, "notes_on_the_results": {"notes": ["No conductivity was calculated, since the Boltzmann equation needs every phonon to be real.", "The imaginary modes weren't calculated again with more k-points, although too few can make one where the bands are steep.", "There are imaginary modes at 6 of the 6 wavevectors that were calculated. The lowest calculated mode is 286i cm⁻¹ at q = (1, 0, 1/2). It has 65% of its kinetic energy on O and 35% on Rh. O moves furthest. So in r²SCAN the crystal would distort at 0 K, but that functional can invent such a mode in a magnetic metal. In our test it gave a stable ferromagnet (hcp Co) a mode of about 250i cm⁻¹ in two codes, where PBEsol has a real one at 266 cm⁻¹.", "The remaining notes are on the crystal's structure and ground state.", "The magnetic order is undecided, since a rougher run with opposed spins, which are slight within the atomic spheres, ended near or below parallel spins and wasn't followed up."]}, "run_times": {"this_property": ["Our DFT code, r²SCAN single point, 107 runs (spin-polarised): from 25 s (14 atoms, 256 k-points) to 3.8 min (28 atoms, 128 k-points) on 16 vCPUs (Intel Xeon), summing to 3.5 h.", "phonopy, phonon spectrum and thermal properties from given force constants (14 atoms): 2 s on 4 vCPUs (AMD EPYC).", "phonopy, phonon density of states from given force constants (14 atoms): 2 s on 4 vCPUs (AMD EPYC).", "Together these used 56 vCPU-hours."]}}